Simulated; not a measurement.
{"formula": "Co2PdP", "space_group": "Cmcm", "property": "magnetic moments under pressure", "method": {"name": "r²SCAN, from cells of slightly less and more volume with the shape and atoms relaxed, at 0 K", "program": "dft", "known_error": "In our tests of r²SCAN on three strongly magnetic metals, the net moment's fall with pressure was within 12% of the measured one in two of them, but three times too small in YFe₂, and in 29 crystals whose d ln m/d ln V was 1 or more, another meta-GGA found no magnetic order in half, and typically differed by a factor of two in the rest."}, "notes": ["The remaining notes are on the crystal's structure and ground state.", "r²SCAN puts the magnetic metals Cr, Fe and Co too low in energy beside many of their compounds, so one that has been made can seem unstable, most of all where that element is among its competing phases.", "r²SCAN can give a metal moments that are too large, or that the real one lacks, and can choose the wrong order."], "values": {"log_moment_slope_with_log_volume": 0.83, "hydrostatic_bulk_modulus_GPa": 191}, "structure": {"cell": {"a": 3.552, "b": 8.455, "c": 6.317}, "sites": [["Co", "8f", 0, 0.145, 0.0546], ["Pd", "4c", 0, 0.444, 0.25], ["P", "4c", 0, 0.7237, 0.25]], "relaxed_in": "r²SCAN", "starting_structure": "a guess, made by putting other elements into another crystal's structure, and relaxing or resizing it with learned potentials"}, "ground_state": {"method": "r²SCAN", "program": "dft", "energy_above_hull_meV_per_atom": 104, "magnetic_order": "ferromagnetic"}, "notes_on_the_results": {"notes": ["With 2% less and more volume (steps of 0.02 in ln V), and the shape and atoms relaxed, in the same magnetic order, the pressure changes by +4.05 and −3.60 GPa, which is a bulk modulus of 191 GPa. Each 1% of volume changes a by 0.40%, b by 0.47% and c by 0.13%.", "The integral of the spin density's size, which is 0.67 μB per atom, changes by −1.66% when squeezed and by +1.64% when stretched, so d ln m/d ln V is 0.83. The net moment changes by −0.034 and +0.033 μB per formula unit."]}, "run_times": {"this_property": ["r²SCAN relaxation in a fixed cell, 8 runs (8 atoms, 960 k-points, spin-polarised): from 20 s (3 steps) to 66 s (4 steps) on 16 vCPUs, summing to 5.4 min."]}}